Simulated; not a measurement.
{"formula": "Sc4AuGaO", "space_group": "Cmcm", "property": "optical response and colour of a metal", "method": {"name": "r²SCAN", "program": "dft", "known_error": "In our tests on 21 metals, its reflectance near 633 nm missed the measured one by 4 percentage points in the median, but by 19 to 28 in copper, TiN and AuAl₂, and in an earlier test by 38 in VN."}, "notes": ["The spectrum is that of independent particles, without local fields or spin–orbit coupling. The free electrons' damping isn't calculated, but taken as 0.1 eV. The transitions between bands are smeared by 0.1 eV, and their lifetimes, which would smooth peaks and dips, are left out.", "A reflectance is a flat surface's at normal incidence, and the colour is that of its mirror reflection in daylight. They and ε are means over polarisations. The film is free-standing and has that mean ε, and the sunlight is AM1.5G. The sphere is far smaller than the wavelength, and a value for a range is a mean over photon energy. The dip is the lowest clear local minimum from 390 to 750 nm, and its place is only rough."], "caution": "Some of these results are doubtful; see the notes after them.", "structure": {"cell": {"a": 6.108, "b": 13.836, "c": 6.094}, "sites": [["Sc", "4c", 0, 0.0722, 0.25], ["Sc", "4c", 0, 0.4215, 0.25], ["Sc", "8d", 0.25, 0.25, 0], ["Au", "4c", 0, 0.8824, 0.25], ["Ga", "4c", 0, 0.6195, 0.25], ["O", "4c", 0, 0.2522, 0.25]], "relaxed_in": "r²SCAN", "starting_structure": "a calculated one from the Alexandria database"}, "values": {"unscreened_plasma_energy_of_free_electrons_eV": null, "polarisation_of_plasmon_and_onset": "none, as they are those of the mean ε", "lowest_plasmon_eV": null, "interband_onset_eV": null, "reflectance_percent": {"450 nm": 45, "550 nm": 51, "633 nm": 55, "650 nm": 55}, "permittivity_at_633_nm": {"ε1": -1.1, "ε2": 20}, "dip_in_reflectance": {"wavelength_nm": 440, "reflectance_percent": 45}, "interband_ε2": {"0.5 eV": 12, "0.75 eV": 33, "1 eV": 35, "1.25 eV": 33, "1.5 eV": 26, "2 eV": 19, "3 eV": 13, "5 eV": 6.3}, "plasmonic_quality_−ε1/ε2_at_633_nm": 0.05, "colour_CIELAB": {"L*": 77, "a*": 0, "b*": 6, "C*": 6}, "sunlight_absorbed_by_an_opaque_piece_percent": 46, "daylight_through_a_10_nm_film_percent": 27, "width_of_hyperbolic_range_eV": 0.0, "absorption_of_a_small_sphere_in_water_um2_per_um3": {"400 to 700 nm": 17, "700 to 1350 nm": 4.5}, "mean_interband_ε2_from_800_to_2500_nm": 30}, "ground_state": {"method": "r²SCAN", "program": "dft", "energy_above_hull_meV_per_atom": 80, "magnetic_order": "none"}, "notes_on_the_results": {"notes": ["In this method it is a semimetal, whose few free carriers depend on how the Fermi level is smeared. Their plasma energy comes out about 1.2 eV (1.3 along a, 1.0 along b and 1.3 along c), which is too rough to count as a value, and the plasmon gets none either.", "Up to 8 eV, the mean ε₂ of the transitions between bands has a local peak of 37 at 0.9 eV. It is already over 1 at 0.3 eV, the lowest energy that is looked at, so no onset is given.", "At 633 nm, by axis, ε is 1.2 + 19i along a, −5.1 + 21i along b and 0.65 + 21i along c. Depending on the polarisation, it reflects 52% along a, 59% along b and 54% along c, a contrast of 8 points by the unrounded values.", "The absorption of a small sphere of it in water has no strong, clear peak between 0.5 and 5 eV, but rises to 66 μm² per μm³ by 5 eV. The sphere's plasmon needs ε₁ near −3.5 and a small ε₂.", "From 1.54 eV to 2.42 eV, ε₁ is negative for one polarisation and positive for another, and that is the widest of several such stretches. But to count as hyperbolic it has to be larger in size than ε₂ in both, and no such range is 0.05 eV wide. Within that stretch it comes nearest at 1.84 eV, where ε is 3.0 + 20i along a, −3.6 + 24i along b and 3.6 + 23i along c."]}, "run_times": {"this_property": ["r²SCAN single point with independent-particle optics (14 atoms, 256 k-points, 199 bands, k·p interpolation between the k-points): 4.4 min on 4 vCPUs (Intel Xeon)."]}}